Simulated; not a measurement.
{"formula": "Y2BiSb", "space_group": "I4_1/amd", "property": "plasma frequency and Fermi velocity", "method": {"name": "r²SCAN+rVV10", "program": "The DFT code and BoltzTraP2 26.3.1", "known_error": "In our tests on 28 metals, its plasma frequencies missed the measured ones by 13% in the median and were mostly too high, most of all in the magnets Fe and FeSn, at 1.7 and 2.6 times the measured."}, "notes": ["The sums over the Fermi surface are at 300 K, without spin–orbit coupling. The plasma frequency is Drude's, unscreened. All electrons are taken to have one mean free path λ, which isn't calculated. Correlations that make electrons heavier are left out."], "caution": "Some of these results are doubtful; see the notes after them.", "values": {"plasma_frequency_eV": 2.08, "rms_fermi_velocity_1e5_m_per_s": 6.68, "resistivity_times_mean_free_path_1e-16_ohm_m2": 78.3, "lowest_plasma_frequency_eV": 2.03, "highest_plasma_frequency_eV": 2.18, "resistivity_times_mean_free_path_along_best_axis_1e-16_ohm_m2": 71.9, "resistivity_times_mean_free_path_along_worst_axis_1e-16_ohm_m2": 82.0}, "structure": {"origin_choice": 2, "cell": {"a": 6.239, "c": 12.475}, "sites": [["Y", "8e", 0, 0.25, 0.1275], ["Bi", "4a", 0, 0.75, 0.125], ["Sb", "4b", 0, 0.25, 0.375]], "relaxed_in": "r²SCAN+rVV10", "starting_structure": "a calculated one from the Alexandria database"}, "ground_state": {"method": "r²SCAN+rVV10", "program": "dft", "energy_above_hull_meV_per_atom": 2, "magnetic_order": "none"}, "notes_on_the_results": {"notes": ["The plasma frequency is 2.03 eV in the ab plane and 2.18 along c, with a root mean square of 2.08. On their own k-mesh, these sums have 0.11 states per eV and atom at the Fermi level.", "The resistivity times λ is 82.0 × 10⁻¹⁶ Ω m² in the ab plane and 71.9 along c, with a harmonic mean of 78.3.", "A check of the slopes at some points suggests that the interpolation makes the plasma frequency about 4% too low.", "The remaining notes are on the crystal's structure and ground state.", "Spin–orbit coupling takes the ground state's density of states at the Fermi level from 0.11 to 0.14 per eV per atom."]}, "run_times": {"this_property": ["r²SCAN+rVV10 single point with band energies (8 atoms, 200 k-points, bands at 46 k-points): 19 s on 4 vCPUs (Intel Xeon).", "r²SCAN+rVV10 single point with band energies, 15 runs (8 atoms, 200 k-points): from 8 s (bands at 89 k-points) to 79 s (bands at 2,244 k-points) on 16 vCPUs, summing to 10 min.", "BoltzTraP2, band interpolation and Boltzmann transport, 4 runs (8 atoms, 7 bands): from 4 s (288 irreducible k-points) to 14 s (1,352 irreducible k-points) on 4 vCPUs (AMD EPYC), summing to 30 s.", "BoltzTraP2, band interpolation and Boltzmann transport, 2 runs (8 atoms, 7 bands): 2.1 min (3,848 irreducible k-points) and 10 min (11,220 irreducible k-points) on 32 vCPUs (AMD EPYC).", "Together these used 9.4 vCPU-hours."]}}